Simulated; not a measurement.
{"formula": "Ag2HgSiTe3Se", "space_group": "Cm", "property": "point defect", "of": {"defect": "Se vacancy"}, "method": {"name": "r²SCAN+rVV10 supercell at one k-point, searched from several starting structures in PBEsol, corrected for its size, and set against HSE06's band edges", "program": "VASP 6.6.1, with our DFT code for the band edges and the permittivity, and pydefect 0.10.1 for the correction", "known_error": "Seven anion vacancies' levels were 0.6 eV from measured ones on average; formation energies were 0.5 eV off for Schottky and Frenkel pairs, nearly all in halides, and a like calculation of neutral oxygen vacancies was 0.8 eV off."}, "notes": ["The remaining notes are on the crystal's structure and ground state.", "r²SCAN+rVV10 puts Cu's and Ag's filled d levels too high, so such a compound's gap is typically 0.6 to 1.1 eV too narrow, and can close."], "caution": "Some of these results are doubtful; see the notes after them.", "structure": {"cell": {"a": 8.889, "b": 8.701, "c": 7.447, "beta": 125.55}, "sites": [["Ag", "4b", 0, 0.2259, 0], ["Hg", "2a", 0.4059, 0, 0.4877], ["Si", "2a", 0.9628, 0, 0.532], ["Te", "2a", 0.3158, 0, 0.7897], ["Te", "4b", 0.3719, 0.2748, 0.27], ["Se", "2a", 0.8376, 0, 0.7218]], "relaxed_in": "r²SCAN+rVV10", "starting_structure": "a calculated one from the Open Quantum Materials Database"}, "values": {"host_band_gap_eV": 0.93, "stable_charges": [0], "further_charges_may_be_stable": true, "transition_levels": [], "formation_energy_with_fermi_level_at_valence_band_top_eV": {"0": 0.82}, "formation_energy_with_fermi_level_in_mid_gap_eV": 0.82, "growth_for_these_energies": {"favours_the_defect": "most", "chemical_potentials_from_elements_at_0_K_eV": {"Se": -0.76}, "in_equilibrium_with": ["the phases into which the crystal would decompose, in its place", "elemental Si", "solid SiSe₂ (structure by analogy)"]}, "opposite_growth": {"chemical_potentials_from_elements_at_0_K_eV": {"Se": -0.56}, "in_equilibrium_with": ["the phases into which the crystal would decompose, in its place", "elemental Te", "solid SiSe₂ (structure by analogy)", "solid Hg₂SiTe₄ (structure by analogy)", "solid HgTe from the Materials Project"], "adds_to_formation_energy_eV": 0.19}}, "ground_state": {"method": "r²SCAN+rVV10", "program": "our DFT code", "energy_above_hull_meV_per_atom": 45, "magnetic_order": "none"}, "notes_on_the_results": {"notes": ["Charges from +2 to 0 were calculated, in a supercell of 48 atoms whose images lie 11.5 Å apart. There, at one mean-value k-point, away from Γ, VASP relaxed six defect structures with PBEsol, and then, with r²SCAN+rVV10, the best at each charge that the defect held. A relaxation stops, often at its first step in the second functional, once it is predicted to gain under 4 meV more in the first or 8 meV in the second, and that gain is counted. One that runs out of steps may have up to 50 meV left. The size correction (after Kumagai and Oba) uses a static permittivity taken as 10.2 to 15.9 by axis. In our DFT code's perturbation theory with r²SCAN a polar vibration is too near zero in frequency to fix the permittivity, and that vibration is taken as real and very soft. That functional gives this crystal a direct gap of only 0.53 eV, so the permittivity is a rough one, from a coarse k-mesh that avoids the points of high symmetry.", "Aligned by the mean electrostatic potential, HSE06's valence-band top lies 0.28 eV below r²SCAN+rVV10's, and its conduction-band bottom 0.15 eV above r²SCAN+rVV10's, whose gap is 0.50 eV with the supercell's settings. These values leave out spin–orbit coupling, which narrows the ground state's gap by 0.09 eV. Unless it is said below, a deep level stays put while those edges move, so its depth changes by that edge's shift.", "The defect is neutral at every Fermi level, with no level in the gap.", "At a charge of 0, its nearest Si (at first 2.25 Å away) moves about 0.35 Å inwards, and its 2 nearest Ag (at first 2.60 Å away) move about 0.85 Å inwards.", "These energies put the crystal 45 meV per atom above its competing phases of other formulas, so it is taken as level with them, which narrows the chemical potentials' range or fixes them.", "No run was made at a negative charge, since the search stops where PBEsol shows no level of the defect's own for more electrons, so such a state isn't ruled out.", "The remaining notes are on the crystal's structure and ground state.", "The crystal's relaxation moved far from the starting structure."]}, "run_times": {"this_property": ["Our DFT code, r²SCAN single point, 2 runs (8 atoms): 20 s (36 k-points) and 98 s (180 k-points) on 4 vCPUs (Intel Xeon).", "Our DFT code, r²SCAN single point with band energies, 2 runs (8 atoms, 100 k-points): 19 s (bands at 5 k-points) and 61 s (bands at 177 k-points) on 4 vCPUs (Intel Xeon).", "Our DFT code, HSE06 single point with band energies (8 atoms, 75 k-points, bands at 3 k-points): 2.3 min on 16 vCPUs (Intel Xeon).", "Our DFT code, HSE06 single point (8 atoms, 75 k-points): 2.2 min on 16 vCPUs (AMD EPYC).", "Our DFT code, r²SCAN single point with band energies (8 atoms, 75 k-points, bands at 4 k-points): 15 s on 4 vCPUs (AMD EPYC).", "Our DFT code, r²SCAN DFPT permittivity and Born charges with their ground state (8 atoms, 32 k-points): 5.7 min on 4 vCPUs (AMD EPYC 9R45).", "Our DFT code, r²SCAN DFPT Γ-point phonons with their ground state (8 atoms, 32 k-points): 38 min on 4 vCPUs (Intel Xeon 6975P-C).", "pydefect, finite-size charge corrections, 3 runs: 2 s each on 4 vCPUs, summing to 6 s.", "Its runs, timed or not, include those on the perfect crystal, and any on an element, but not those behind its hull of competing phases."]}}